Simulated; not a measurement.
{"formula": "CaMg5As4", "space_group": "P-3m1", "property": "surface energy and band edges", "of": {"face": "(1 0 -1 0)", "termination": "half a plane of Mg2As2, with half a plane of Mg2As2 at 1.24 Å and CaMg at 2.48 Å beneath it as cut"}, "method": {"name": "r²SCAN on a slab, with HSE06 for the band edges that are marked so", "program": "dft", "known_error": "In our tests on ten faces, ionisation energies were on average 0.4 eV off in HSE06 and 0.8 in r²SCAN, and up to 1.1 and 1.7 too low (MgO), and seven faces' affinities 0.3 and 0.4 eV off on average, and up to 0.9 and 1.2; the surface energy is untested."}, "notes": ["The band edges are the crystal's own, and leave out the face's states in the gap.", "The cut isn't flat, but goes round some atoms.", "The cut breaks 13.4 Mg–As (2.62 to 2.93 Å) and 3.4 Ca–As (3.07 Å) bonds per nm², for the two new faces together.", "The slab is bare and stoichiometric. A learned potential (PET-OMat) chose its cut and starting positions, from which r²SCAN relaxed it, with its middle held. A reconstruction may have been missed.", "The remaining notes are on the crystal's structure and ground state.", "The gap in r²SCAN is typically 20 to 30% too narrow, by our tests."], "structure": {"cell": {"a": 4.304, "c": 13.853}, "sites": [["Ca", "1a", 0, 0, 0], ["Mg", "1b", 0, 0, 0.5], ["Mg", "2d", "1/3", "2/3", 0.1895], ["Mg", "2d", "1/3", "2/3", 0.6726], ["As", "2d", "1/3", "2/3", 0.3873], ["As", "2d", "1/3", "2/3", 0.8703]], "relaxed_in": "r²SCAN", "starting_structure": "a calculated one, made by putting other elements into a structure from the Materials Project or the Crystallography Open Database and relaxing it with the learned potential PET-OMat", "slab": {"atoms": 50, "thickness_A": 18.6, "surface_cell": {"a": 4.3, "b": 13.85, "gamma": 90.0}}}, "values": {"surface_energy_J_per_m2": 0.84, "ionisation_energy_eV": 5.12, "electron_affinity_eV": 3.61, "ionisation_energy_hse06_eV": 5.25, "electron_affinity_hse06_eV": 3.59, "gap_at_face_eV": 1.2, "filled_surface_states_above_valence_top_eV": 0.31, "tensile_surface_stress_averaged_over_directions_N_per_m": -0.5, "outer_atoms_move_out_from_slab_middle_A": {"Mg": -0.43, "As": -0.34}}, "ground_state": {"method": "r²SCAN", "program": "dft", "energy_above_hull_meV_per_atom": 17, "magnetic_order": "none"}, "notes_on_the_results": {"notes": ["Another cut of this face gives 0.91 J/m²."]}, "run_times": {"this_property": ["The learned potential PET-OMat, first guess at the structure, which DFT may not use (10 atoms): 9 s on 4 vCPUs (AMD EPYC).", "The learned potential PET-OMat, screening and relaxations of candidate slabs, 3 runs (at most 128 atoms): from 45 s (1 face) to 7.6 min (13 faces) on 16 vCPUs, summing to 9.1 min.", "r²SCAN relaxation in a fixed cell, 8 runs (cell with vacuum): from 13 s (20 atoms, 12 k-points, 5 steps) to 87 s (100 atoms, 4 k-points, 5 steps) on 16 vCPUs (AMD EPYC), summing to 5.9 min.", "r²SCAN single point, 8 runs (cell with vacuum): from 12 s (40 atoms, 15 k-points) to 61 s (100 atoms, 6 k-points) on 16 vCPUs (AMD EPYC), summing to 3.4 min.", "r²SCAN single point, 8 runs: from 12 s (10 atoms, 70 k-points) to 24 s (20 atoms, 15 k-points, cell with vacuum) on 4 vCPUs (AMD EPYC), summing to 2.4 min.", "r²SCAN single point with band energies, 4 runs (cell with vacuum): from 46 s (40 atoms, 15 k-points, bands at 26 k-points) to 3.2 min (100 atoms, 6 k-points, bands at 17 k-points) on 16 vCPUs (AMD EPYC), summing to 6.2 min.", "r²SCAN single point with band energies, 2 runs (10 atoms, bands at 1 k-point): 6 s (54 k-points) and 7 s (36 k-points) on 4 vCPUs (AMD EPYC).", "HSE06 single point with band energies (10 atoms, 54 k-points, bands at 1 k-point): 12 s on 16 vCPUs (AMD EPYC).", "HSE06 single point, 4 runs (cell with vacuum): from 25 s (20 atoms, 6 k-points) to 1.8 min (60 atoms, 2 k-points) on 16 vCPUs (AMD EPYC), summing to 3.5 min.", "Together these used 7.7 vCPU-hours.", "These runs were for 4 cuts of its faces together."]}}